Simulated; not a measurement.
{"formula": "LaUS3", "space_group": "Pnma", "property": "Bader charges", "method": {"name": "r²SCAN, with Bader's analysis of the density", "program": "our DFT code", "known_error": "In our tests on over 100 crystals, our DFT code's and VASP's mean charges of an element differed by 0.01 e in the median, and by about 0.3 e at most, in perchlorates, where our DFT code's match a calculation with all the electrons."}, "notes": ["A Bader charge is not an oxidation state: in a salt it's usually smaller, and in an alloy it also counts how the atoms share the space.", "Our own script averages the atoms' charges, and gives any maximum of the density on a bond between two like atoms of a non-metal or metalloid to those atoms.", "Electrons between the atoms, as in an electride, count as an atom's unless the density has a maximum there.", "The values leave out spin–orbit coupling.", "The remaining notes are on the crystal's structure and ground state.", "A partly filled 5f shell has several states in r²SCAN, and a calculation can end in one that is up to 0.1 eV per atom above the lowest, with another gap and another ranking of the magnetic orders.", "The ground state's moments on uranium are the spins alone, without the orbital moments that spin–orbit coupling brings. The real moments on uranium, and their order, may be quite different, or they may vanish.", "r²SCAN puts the filled 5f levels of uranium too high and the empty ones too low, which can close a gap.", "r²SCAN can give a metal moments that are too large, or that the real one lacks, and can choose the wrong order."], "caution": "The crystal's structure or ground state is in some doubt; see the notes after the results.", "structure": {"cell": {"a": 7.548, "b": 4.07, "c": 15.653}, "sites": [["La", "4c", 0.1303, 0.25, 0.2032], ["U", "4c", 0.2642, 0.25, 0.9581], ["S", "4c", 0.0121, 0.25, 0.3963], ["S", "4c", 0.156, 0.25, 0.783], ["S", "4c", 0.3729, 0.25, 0.5636]], "relaxed_in": "r²SCAN", "starting_structure": "a calculated one from the Alexandria database"}, "values": {"mean_charges_e": {"La": 1.86, "U": 1.96, "S": -1.27}, "mean_basin_volumes_Å3": {"La": 20.6, "U": 20.9, "S": 26.2}}, "ground_state": {"method": "r²SCAN", "program": "our DFT code", "energy_above_hull_meV_per_atom": 0, "magnetic_order": "antiferromagnetic", "kind_of_order_is_decided_in_this_method": false}, "notes_on_the_results": {"notes": ["The remaining notes are on the crystal's structure and ground state.", "The magnetic order is undecided, since the lowest states are too close to rank with confidence.", "The ground state's bands, in r²SCAN, touch or overlap only slightly, and that functional can close a real gap."]}, "run_times": {"this_property": ["Our DFT code, r²SCAN single point with Bader charges (40 atoms, 108 k-points, spin-polarised): 13 min on 16 vCPUs (Intel Xeon)."]}}